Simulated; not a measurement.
{"material": "amorphous Si₇₆La₂₄ oxide", "nominal_atomic_percent": {"La": 8.33, "O": 65.28, "Si": 26.39}, "how_its_cells_were_made": "The learned potential PET-MAD-S 1.6 cooled 6 melts of about 98 atoms (starting temperature 3300 to 4400 K) at 73 to 96 K/ps, with its pressure corrected to DFT's, to 45% of their starting temperature, and then to 300 K in a few ps. VASP, in r²SCAN+rVV10 without spin, then relaxed each glass's atoms and volume at 0 K. Springs kept the hot anions from pairing. So fast a quench leaves more disorder than a real glass has, and the composition may really crystallise or unmix.", "cell": "Number 4 of 6. One cell's values scatter about the glass's.", "atoms_in_the_cell": {"La": 8, "O": 64, "Si": 26}, "structure": {"method": "A learned potential's quench, last relaxed in r²SCAN+rVV10 by our DFT code.", "cubic_cell_side_angstrom": 11.146, "positions_angstrom": {"La": [[2.21, 0.85, 3.28], [11.11, 9.5, 10.97], [7.16, 9.95, 1.0], [3.17, 7.39, 4.23], [7.86, 2.64, 6.61], [1.08, 5.47, 1.64], [2.78, 5.7, 7.87], [4.47, 1.36, 0.19]], "O": [[1.93, 1.74, 5.39], [0.87, 7.0, 3.72], [6.78, 6.58, 6.44], [1.56, 6.71, 6.17], [6.29, 3.6, 0.02], [3.2, 5.54, 2.89], [2.9, 1.12, 7.75], [8.95, 8.26, 7.84], [2.69, 9.95, 8.96], [8.54, 2.98, 10.32], [9.11, 3.17, 4.41], [7.01, 1.74, 4.06], [5.24, 8.57, 5.38], [10.83, 7.17, 0.57], [5.8, 10.0, 7.41], [4.4, 3.56, 4.23], [4.36, 8.09, 10.01], [0.96, 10.64, 7.05], [8.33, 5.52, 3.93], [10.38, 7.89, 5.66], [3.58, 3.47, 6.74], [10.8, 1.93, 1.09], [4.61, 1.14, 2.78], [10.58, 5.29, 5.23], [5.02, 5.55, 8.26], [7.66, 4.75, 8.36], [0.41, 1.88, 9.75], [0.44, 10.81, 2.19], [3.35, 9.96, 6.38], [9.04, 5.53, 10.54], [10.43, 4.61, 2.6], [6.4, 5.27, 2.08], [4.11, 5.75, 5.7], [8.49, 6.89, 1.72], [7.33, 9.85, 9.41], [6.93, 7.18, 8.98], [2.35, 9.14, 0.22], [10.06, 3.89, 8.53], [6.95, 1.14, 0.48], [5.3, 0.47, 9.45], [10.43, 10.39, 9.04], [7.38, 0.92, 7.84], [7.89, 8.72, 5.44], [1.27, 3.22, 7.61], [4.03, 7.74, 1.49], [6.55, 7.24, 3.72], [8.87, 8.16, 10.51], [9.36, 0.96, 3.07], [1.24, 3.88, 0.01], [1.92, 7.42, 9.32], [2.95, 9.59, 2.93], [2.16, 1.35, 0.53], [6.61, 10.47, 3.09], [5.22, 0.18, 5.17], [10.36, 1.5, 7.48], [4.36, 3.65, 1.59], [4.77, 5.74, 0.03], [4.63, 10.26, 0.86], [9.63, 10.36, 6.45], [8.1, 2.99, 1.89], [6.12, 3.87, 6.16], [2.1, 3.18, 2.81], [6.45, 7.81, 0.5], [9.43, 10.74, 0.81]], "Si": [[3.5, 9.31, 1.46], [9.28, 6.86, 0.3], [4.64, 4.22, 5.69], [6.65, 7.71, 5.29], [0.93, 2.31, 0.12], [5.82, 0.57, 3.68], [2.41, 2.33, 6.76], [0.26, 6.73, 5.2], [4.99, 7.35, 0.19], [8.37, 2.2, 3.28], [2.85, 8.6, 9.85], [10.3, 0.54, 1.8], [8.8, 4.34, 9.49], [2.47, 10.71, 7.55], [7.45, 6.25, 2.8], [6.43, 10.98, 8.56], [6.52, 5.97, 7.96], [9.71, 4.68, 3.99], [7.98, 8.38, 9.13], [7.54, 2.6, 0.41], [11.11, 2.63, 8.41], [4.95, 10.03, 6.08], [10.61, 10.99, 7.58], [5.47, 4.63, 0.95], [3.48, 3.95, 2.96], [9.24, 8.79, 6.34]]}}, "density": {"method": "The volume that VASP's r²SCAN+rVV10 gave after the learned potential's quench.", "known_error": "It was 4% from the measured density (root mean square) in 45 oxide glasses and dense films.", "g_per_cm3": 3.44}, "thermal_conductivity": {"method": "Calculated by the harmonic theory of Allen and Feldman, in r²SCAN+rVV10 without spin, by our plane-wave PAW DFT code. That relaxed the cell's atoms again at its volume, to 0.003 eV/Å, and found its force constants by perturbation theory, at 500 eV and Γ. They were interpolated to 4×4×4 wavevectors, with the long-ranged forces of the Born charges. A mode's diffusivity sums its couplings to the others by the heat flux, and we gave that sum's delta function a Gaussian's standard deviation of 1.4 meV, which is four spacings of the lower half of the modes. The modes have Bose–Einstein statistics, and the structure is frozen at every temperature. Anharmonicity, the long free paths of sound waves, any electrons' heat and a film's interfaces are left out.", "known_error": "It usually reads low, and it failed its check on films. For about 55 bulk oxide glasses at room temperature, it gave a median 0.8 of the measured value, and 0.65 to 1.1 for eight in ten. About a quarter of those were measured as diffusivities, which we multiplied by our own heat capacities. For 19 oxide and nitride films the median was 0.8 too, but that range was 0.5 to 1.6, and it predicted the changes between one laboratory's films no better than assuming none. In–Zn and In–Ga–Zn oxides read 0.45 to 0.75, and no oxide of Hf or Zr could be checked. Other temperatures are nearly unchecked, and the cold values can be much lower still, as Si₃N₄'s was at 100 K.", "at_300_k_w_per_m_k": 0.71, "along_x_y_and_z_at_300_k_w_per_m_k": [0.71, 0.726, 0.693], "by_temperature_w_per_m_k": {"100 K": 0.375, "150 K": 0.504, "200 K": 0.594, "250 K": 0.659, "300 K": 0.71, "400 K": 0.781, "500 K": 0.827, "600 K": 0.857}}, "dielectric_response": {"method": "Perturbation theory in r²SCAN+rVV10 by our DFT code, on a shifted 2×2×2 mesh, with the ions' part from the harmonic modes at Γ. One soft mode can dominate that part in a cell.", "known_error": "These weren't themselves checked against measurements. In 356 oxide cells both constants were a median 2% above those of a method in VASP, whose static constant erred by about 25% against measured oxides. That one was 1.6 to 1.8 times too high for five of nine films with much La or Zr, and only 0.4 to 0.6 of the four highest measured constants, those of Nb₂O₅, SrTa₂O₆, LaLuO₃ and a bismuth borate.", "electronic_dielectric_constant": 2.69, "static_dielectric_constant": 7.54, "mean_born_charges_e": {"La": 3.91, "O": -1.83, "Si": 3.29}}, "run_times": ["r²SCAN+rVV10 relaxation, perturbation theory with a field and Allen–Feldman sums in our DFT code (98 atoms): 430 s on 16 vCPUs (AMD EPYC)."]}